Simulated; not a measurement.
{"formula": "CeTe3", "space_group": "Cmcm", "property": "sound speeds, the Debye temperature, and rough estimates of the thermal conductivity", "method": {"name": "Christoffel's equation for sound, starting from the crystal as relaxed in optB88-vdW", "program": "VASP 6.6.1", "run_in": "optB88-vdW", "by_quantity": ["Debye temperature, longitudinal speed of sound, transverse speed of sound: optB88-vdW, from the elastic constants"], "in_general": "The elastic constants, from strained cells in the ground state's own method, give the speeds and the Debye temperature. Cahill's model gives the conductivity of a glass, and Slack's formula a rough one for the crystal, with no scattering calculated and the anharmonicity guessed from Poisson's ratio. In our test on 51 measured crystals, with r²SCAN's elastic constants, Slack's was typically off by a factor of 2.6, either way. The ground state's own program gives the stresses. Our own scripts fit the elastic constants to them, and apply the published formulas.", "caveats": ["The ground state's runs didn't search the filling of the open d or f shell, so a state of lower energy, perhaps with a gap, may have been missed."]}, "caution": "Some of these results are doubtful; see the notes after them.", "values": {"longitudinal_sound_speed_of_a_polycrystal_in_km/s": 3.14, "shear_sound_speed_of_a_polycrystal_in_km/s": 1.76, "Debye_mean_of_the_sound_speeds_in_km/s": 1.84, "highest_sound_speed_in_any_direction_in_km/s": 4.3, "lowest_sound_speed_in_any_direction_in_km/s": 1.29, "acoustic_impedance_of_a_polycrystal_in_MRayl": 21.3, "Debye_temperature_from_the_elastic_constants_in_K": 173, "least_lattice_thermal_conductivity_at_300_K_by_Cahill's_model_in_W/(m_K)": 0.36, "lattice_thermal_conductivity_at_300_K_by_Slack's_formula_in_W/(m_K)": null}, "structure": {"cell": {"a": 4.439, "b": 25.888, "c": 4.44}, "sites": [["Ce", "4c", 0, 0.1685, 0.25], ["Te", "4c", 0, 0.2959, 0.25], ["Te", "4c", 0, 0.5725, 0.25], ["Te", "4c", 0, 0.9277, 0.25]], "relaxed_in": "optB88-vdW", "starting_structure": "a calculated one from the Materials Project"}, "notes_on_the_results": {"notes": ["Sound, from the elastic constants by VASP's optB88-vdW: in a polycrystal 3.14 km/s lengthwise and 1.76 in shear, from a bulk modulus of 38.9 GPa, a shear modulus of 21.0 GPa and a density of 6.81 g/cm³. Its acoustic impedance is 21.3 MRayl.", "The three waves' speeds in km/s are 3.64, 2.79 and 1.29 along a; 2.63, 1.30 and 1.29 along b; 3.63, 2.79 and 1.30 along c. Over all directions they range from 1.29 to 4.30.", "Debye temperature: 173 K, from a mean speed of 1.84 km/s, which is over the single crystal's directions and weights the slowest waves most.", "Cahill's model gives 0.36 W/(m K) at 300 K for the conductivity that its lattice would have as a glass, which is roughly the least that it could have.", "In optB88-vdW it is a metal, whose electrons carry and scatter heat, so Slack's estimate is left out.", "A strain moves atoms by up to 0.09 Å, so a constant may depend on the strain's size."]}, "run_times": {"this_calculation": ["The learned potential PET-OMat, finite-difference Hessian to precondition DFT's relaxation, 13 runs (16 atoms): 9 to 14 s each on 4 vCPUs (Intel Xeon), summing to 2.6 min.", "VASP, optB88-vdW relaxation in a fixed cell for the elastic constants, 13 runs (16 atoms, 405 k-points, spin-polarised): from 72 min (2 steps) to 4.9 h (3 steps) on 32 vCPUs, summing to 36 h.", "VASP, optB88-vdW single point for the elastic constants (16 atoms, 405 k-points, spin-polarised): 51 min on 32 vCPUs (AMD EPYC).", "Together these used 1182 vCPU-hours."]}}